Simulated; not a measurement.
{"formula": "BaS", "space_group": "Fm-3m", "property": "phonon spectrum", "method": {"name": "harmonic phonons by finite displacements in r²SCAN+rVV10", "program": "The DFT code for the forces and phonopy 4.13 for the interpolation, with our own scripts for the force constants and sums", "known_error": "In our tests of r²SCAN on insulators without moments, the highest optical frequency at Γ, without any longitudinal shift, was typically 1.3% from the measured one (91 crystals) and the entropy at 298 K 1.2% (62), with nine in ten within about 6 and 4%, but one soft polar mode was 30% too low."}, "notes": ["The force constants are from frozen waves at 16 distinct wavevectors, on a superlattice that is at least 27 Å across.", "The LO–TO splitting is from Born charges and ε∞ found by perturbation theory with r²SCAN.", "The optical frequencies at Γ are without the shift of the longitudinal modes.", "The sums over the modes are given whether or not the crystal survives to each temperature, and leave out anharmonicity and thermal expansion.", "An instability between the calculated wavevectors could be missed, as could a weak one to a uniform strain.", "The Debye temperature is that of a Debye spectrum with the same mean frequency, and can lie far from the usual one, which rests on the sound waves.", "The dispersion's lines are in the reciprocal axes of the conventional cell, and run from Γ up to the wave that doubles the primitive cell. A point with * is interpolated, which is least sure for the lowest branches, and can make a real mode imaginary. At ζ = 0 the longitudinal modes have their shift for that direction.", "The remaining notes are on the crystal's structure and ground state.", "The gap in r²SCAN+rVV10 is typically 20 to 30% too narrow, by our tests."], "structure": {"cell": {"a": 6.392}, "sites": [["Ba", "4a", 0, 0, 0], ["S", "4b", 0.5, 0.5, 0.5]], "relaxed_in": "r²SCAN+rVV10", "starting_structure": "a measured one from the Crystallography Open Database"}, "values": {"has_imaginary_modes": false, "highest_frequency_cm-1": 258, "optical_frequencies_at_gamma_cm-1": [152, 152, 152], "highest_longitudinal_frequency_at_gamma_cm-1": 258, "frequencies_at_zone_boundary_cm-1": {"X": [64, 64, 105, 162, 162, 182], "L": [76, 76, 135, 171, 171, 230]}, "dispersion_cm-1": {"(ζ, 0, 0)": {"ζ = 0": [0, 0, 0, 152, 152, 258], "ζ = 1/4*": [26, 26, 61, 156, 156, 249], "ζ = 1/2*": [46, 46, 101, 160, 160, 223], "ζ = 3/4*": [59, 59, 110, 161, 161, 196], "ζ = 1": [64, 64, 105, 162, 162, 182]}, "(ζ, ζ, 0)": {"ζ = 0": [0, 0, 0, 152, 152, 258], "ζ = 1/4*": [38, 52, 74, 159, 160, 247], "ζ = 1/2*": [72, 76, 116, 169, 170, 222], "ζ = 3/4*": [74, 96, 98, 166, 179, 191], "ζ = 1": [64, 64, 105, 162, 162, 182]}, "(ζ, ζ, ζ)": {"ζ = 0": [0, 0, 0, 152, 152, 258], "ζ = 1/8*": [31, 31, 46, 155, 155, 254], "ζ = 1/4*": [56, 56, 88, 163, 163, 247], "ζ = 3/8*": [71, 71, 121, 168, 168, 236], "ζ = 1/2": [76, 76, 135, 171, 171, 230]}}, "density_of_states": {"bin_width_cm-1": 20, "percent_of_modes": [0, 1, 5, 21, 10, 11, 2, 2, 31, 4, 6, 5, 2]}, "mean_frequency_cm-1": 133, "mean_frequency_by_element_cm-1": {"Ba": 89, "S": 177}, "debye_temperature_of_the_mean_frequency_K": 256, "widest_gap_cm-1": 17, "branch_groups": [{"branches": 3, "range_cm-1": [0, 135], "kinetic_energy_percent": {"Ba": 94}}, {"branches": 3, "range_cm-1": [152, 258], "kinetic_energy_percent": {"S": 94}}], "zero_point_energy_meV_per_atom": 24.8, "vibrational_free_energy_meV_per_atom": {"50 K": 24, "100 K": 19, "200 K": -5, "298 K": -40, "600 K": -192, "1000 K": -453}, "vibrational_entropy_J_per_K_mol_atoms": {"50 K": 5.3, "100 K": 15.1, "200 K": 29.6, "298 K": 39.0, "600 K": 56.1, "1000 K": 68.8}, "isochoric_heat_capacity_J_per_K_mol_atoms": {"50 K": 9.9, "100 K": 18.2, "200 K": 22.9, "298 K": 24.0, "600 K": 24.7, "1000 K": 24.9}, "isochoric_specific_heat_at_298_K_J_per_g_K": 0.283, "mean_on_site_force_constant_N_per_m": {"Ba": 73, "S": 62}, "rms_displacement_along_one_axis_at_298_K_Å": {"Ba": 0.099, "S": 0.105}, "rms_displacement_along_one_axis_at_0_K_Å": {"Ba": 0.039, "S": 0.057}}, "measured": ["The measured heat capacity is 24.69 J/(K·mol of atoms), at room temperature (quoted by Wang et al., arXiv:2601.11899, 2026).", "The measured standard entropy is 39.1 J/(K·mol of atoms), at 298 K, from a thermochemical table (quoted by the CRC Handbook of Chemistry and Physics, 2000).", "The measured highest infrared-active phonon that isn't an LO mode is 150 cm⁻¹, by infrared reflection, on a single crystal (quoted by Rakesh Roshan et al., arXiv:2110.13857, 2021).", "A measured heat capacity is at constant pressure, and so tends to lie above one at constant volume. It also includes any share of the spins and of the conduction electrons.", "A measured entropy includes any share of the spins and of the conduction electrons, and what expansion adds, which a value at a fixed volume leaves out.", "A measured frequency includes anharmonicity, which a harmonic one leaves out, and a mode that the measurement doesn't see can lie higher.", "Measured: heat capacity 49.4 J/(mol K) (298.15 K, evaluated compilation).", "Measured: heat capacity 49.4 J/(mol K) (298.15 K).", "Measured: highest zone-centre phonon 150 cm⁻¹ (infrared reflection TO mode).", "Measured: standard entropy 78.2 J/(mol K) (298.15 K, evaluated compilation).", "Measured: standard entropy 18.7 cal/(mol K) (298.15 K, low-temperature calorimetry).", "Measured: standard entropy 18.7 cal/(mol K), or 39.1 J/(K·mol of atoms) (298.15 K, low-temperature calorimetry).", "Measured: zone-centre LO phonon 246 cm⁻¹.", "Measured: zone-centre LO phonon 230 cm⁻¹ (NaCl type)."], "ground_state": {"method": "r²SCAN+rVV10", "program": "dft", "energy_above_hull_meV_per_atom": 0, "magnetic_order": "none"}, "notes_on_the_results": {"notes": ["The zone's boundary is listed only where a wave doubles the cell. The softest mode there has 86% of its kinetic energy on Ba and 14% on S, and moves the atoms mostly across the wavevector. Ba moves furthest."]}, "run_times": {"this_property": ["r²SCAN+rVV10 single point, 28 runs: from 5 s (2 atoms, 6×6×6 k-mesh) to 24 s (12 atoms, 36 k-points) on 4 vCPUs (AMD EPYC), summing to 7.5 min.", "r²SCAN DFPT permittivity and Born charges with their ground state (2 atoms, 6×6×6 k-mesh, further k-points of its own for the field's response): 8 s on 4 vCPUs (AMD EPYC).", "phonopy, phonon spectrum and thermal properties from given force constants (2 atoms): 2 s on 4 vCPUs (AMD EPYC).", "phonopy, phonon density of states from given force constants (2 atoms): 5 s on 4 vCPUs (AMD EPYC).", "phonopy, phonon dispersion from given force constants (2 atoms): 2 s on 4 vCPUs (AMD EPYC).", "Together these used 31 vCPU-minutes."]}}